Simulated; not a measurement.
{"material": "Pt₃Sn(111) on NbC(110) (rock salt structure)", "family": "metal films on ceramics with which they would react", "design": {"metal": "Pt3Sn(111)", "substrate": "NbC(110)"}, "interface": "Pt₃Sn(111) on NbC(110) (rock salt structure)", "metal_structure": "L1₂", "model": "A clean film on a clean face, at 0 K. It is strained to a common cell with at least six of its atoms to a layer, and never to a smaller one or a multiple of that, even where the two lattices match, so it usually meets the face at many different sites. The work of adhesion is the work to part them, or twice the metal's surface energy if that is less. The contact angle follows from it by the Young–Dupré equation.", "method": "r²SCAN+rVV10 with PAW at 450 eV, in the DFT code. The learned potential PET-MAD searched for the face's reconstruction and the film's placing, and DFT relaxed the lowest that it found, with the ceramic's lower half held and the film's outer layers rigid. There is no dipole correction. Each material's crystal and surface energy, and an insulator's band edges, were calculated once beforehand, and aren't among this design's timed runs.", "check_against_measurements": {"summary": "This method failed its check. On 45 pairs that would react, changes in the work of adhesion were 1.3 J/m² from those of liquid drops, mostly read at second hand, where 0.45 was allowed and predicting none gives 0.94. Under half of the large changes had the right sign. The drops' works were divided by 0.78, for temperature. A real drop lies on the products of its reaction, while this film lies on the unreacted crystal. The angle was not scored, and the height and any barrier are unchecked.", "properties": {}}, "warnings": ["The film is perfectly ordered, and none of its elements is let gather at a face. Its contact angle is only formal."], "caution": "Some of these results are doubtful; see the notes after them.", "work_of_adhesion_J_per_m2": 3.42, "work_to_part_J_per_m2": 3.82, "work_to_part_before_sides_relax_J_per_m2": 4.49, "work_to_part_by_PET_MAD_J_per_m2": 3.29, "given_back_as_sides_relax_J_per_m2": {"film": 0.46, "ceramic": 0.21}, "contact_angle_degrees": 0, "metal_surface_energy_J_per_m2": 1.71, "ceramic_surface_energy_mean_of_both_faces_J_per_m2": 3.48, "first_layer_above_highest_ceramic_atom_angstrom": 2.18, "first_layer_to_nearest_ceramic_atom": {"Pt–Nb": {"least_angstrom": 2.73, "mean_angstrom": 2.86, "film_atoms": 15, "film_atoms_near_the_least": 15, "near_means_within_angstrom": 0.35}, "Pt–C": {"least_angstrom": 2.0, "mean_angstrom": 2.7, "film_atoms": 15, "film_atoms_near_the_least": 8, "near_means_within_angstrom": 0.35}, "Sn–Nb": {"least_angstrom": 2.9, "mean_angstrom": 2.99, "film_atoms": 5, "film_atoms_near_the_least": 5, "near_means_within_angstrom": 0.35}, "Sn–C": {"least_angstrom": 2.24, "mean_angstrom": 2.96, "film_atoms": 5, "film_atoms_near_the_least": 2, "near_means_within_angstrom": 0.35}}, "in_the_top_angstrom_of_a_cell_of_the_bare_face": "1 C and 1 Nb", "area_angstrom2": 141.6, "film_principal_strains": [0.0564, -0.0371], "angle_as_laid_between_film_shortest_in_plane_bond_and_face_shortest_repeat_degrees": 8.9, "k_mesh": [5, 1, 1], "crystals": ["Pt₃Sn is indexed in Pm-3m, with a = 4.010 Å, as DFT relaxed it. It started from the Crystallography Open Database's entry 1523555, which PET-MAD relaxed first."], "structure_relaxed_by_PET_MAD": {"cell_angstrom": [[3.165, 4.475, 0.0], [-22.152, 13.426, 0.0], [0.0, 0.0, 28.11]], "elements": ["Nb", "Nb", "Nb", "Nb", "Nb", "Nb", "Nb", "Nb", "Nb", "Nb", "C", "C", "C", "C", "C", "C", "C", "C", "C", "C", "Nb", "Nb", "Nb", "Nb", "Nb", "Nb", "Nb", "Nb", "Nb", "Nb", "C", "C", "C", "C", "C", "C", "C", "C", "C", "C", "Nb", "Nb", "Nb", "Nb", "Nb", "Nb", "Nb", "Nb", "Nb", "Nb", "C", "C", "C", "C", "C", "C", "C", "C", "C", "C", "Nb", "Nb", "Nb", "Nb", "Nb", "Nb", "Nb", "Nb", "Nb", "Nb", "C", "C", "C", "C", "C", "C", "C", "C", "C", "C", "Nb", "Nb", "Nb", "Nb", "Nb", "Nb", "Nb", "Nb", "Nb", "Nb", "C", "C", "C", "C", "C", "C", "C", "C", "C", "C", "Nb", "Nb", "Nb", "Nb", "Nb", "Nb", "Nb", "Nb", "Nb", "Nb", "C", "C", "C", "C", "C", "C", "C", "C", "C", "C", "Pt", "Pt", "Pt", "Pt", "Pt", "Pt", "Pt", "Pt", "Pt", "Pt", "Pt", "Pt", "Pt", "Pt", "Pt", "Sn", "Sn", "Sn", "Sn", "Sn", "Pt", "Pt", "Pt", "Pt", "Pt", "Pt", "Pt", "Pt", "Pt", "Pt", "Pt", "Pt", "Pt", "Pt", "Pt", "Sn", "Sn", "Sn", "Sn", "Sn", "Pt", "Pt", "Pt", "Pt", "Pt", "Pt", "Pt", "Pt", "Pt", "Pt", "Pt", "Pt", "Pt", "Pt", "Pt", "Sn", "Sn", "Sn", "Sn", "Sn", "Pt", "Pt", "Pt", "Pt", "Pt", "Pt", "Pt", "Pt", "Pt", "Pt", "Pt", "Pt", "Pt", "Pt", "Pt", "Sn", "Sn", "Sn", "Sn", "Sn"], "positions_angstrom": [[-17.405, 15.664, 5.678], [-17.405, 11.188, 5.678], [-11.076, 11.188, 5.678], [-14.24, 11.188, 5.678], [-11.076, 6.713, 5.678], [-4.747, 6.713, 5.678], [-7.911, 6.713, 5.678], [-1.582, 6.713, 5.678], [1.582, 2.238, 5.678], [-1.582, 2.238, 5.678], [-17.405, 13.426, 5.5], [-14.24, 13.426, 5.5], [-11.076, 8.951, 5.5], [-14.24, 8.951, 5.5], [-7.911, 8.951, 5.5], [-4.747, 4.476, 5.5], [-4.747, 8.951, 5.5], [-1.582, 4.476, 5.5], [-20.57, 13.426, 5.5], [1.582, 4.476, 5.5], [-18.987, 13.426, 6.98], [-15.823, 13.426, 6.98], [-12.658, 8.951, 6.98], [-12.658, 13.426, 6.98], [-9.494, 8.951, 6.98], [-6.329, 4.476, 6.98], [-6.329, 8.951, 6.98], [-3.165, 4.476, 6.98], [-0.0, 0.0, 6.98], [-0.0, 4.476, 6.98], [-18.987, 15.664, 7.043], [-15.822, 15.664, 7.043], [-12.658, 11.188, 7.043], [-15.822, 11.188, 7.043], [-9.493, 11.188, 7.043], [-6.329, 6.713, 7.043], [-9.493, 6.713, 7.043], [-3.164, 6.713, 7.043], [0.0, 2.238, 7.043], [-3.164, 2.238, 7.043], [-17.405, 15.664, 8.652], [-17.405, 11.188, 8.652], [-11.076, 11.188, 8.652], [-14.24, 11.188, 8.652], [-11.076, 6.713, 8.652], [-4.747, 6.713, 8.652], [-7.911, 6.713, 8.652], [-1.582, 6.713, 8.652], [1.582, 2.238, 8.652], [-1.582, 2.238, 8.652], [-17.405, 13.426, 8.652], [-14.24, 13.426, 8.652], [-11.076, 8.951, 8.652], [-14.24, 8.951, 8.652], [-7.911, 8.951, 8.652], [-4.747, 4.475, 8.652], [-4.747, 8.951, 8.652], [-1.582, 4.475, 8.652], [-20.569, 13.426, 8.652], [1.582, 4.475, 8.652], [-18.993, 13.429, 10.255], [-15.827, 13.421, 10.235], [-12.666, 8.959, 10.244], [-12.653, 13.427, 10.257], [-9.487, 8.956, 10.244], [-6.325, 4.472, 10.234], [-6.342, 8.953, 10.238], [-3.165, 4.475, 10.245], [0.0, 0.011, 10.255], [0.01, 4.488, 10.258], [-18.991, 15.668, 10.21], [-15.83, 15.66, 10.218], [-12.66, 11.188, 10.241], [-15.811, 11.183, 10.231], [-9.491, 11.189, 10.229], [-6.339, 6.709, 10.215], [-9.495, 6.712, 10.223], [-3.159, 6.708, 10.225], [0.005, 2.246, 10.221], [-3.169, 2.241, 10.224], [-17.433, 15.664, 11.844], [-17.427, 11.184, 11.831], [-11.061, 11.201, 11.85], [-14.239, 11.172, 11.899], [-11.058, 6.701, 11.852], [-4.768, 6.691, 11.819], [-7.922, 6.715, 11.838], [-1.58, 6.728, 11.863], [1.595, 2.254, 11.85], [-1.561, 2.252, 11.842], [-17.426, 13.419, 11.86], [-14.249, 13.416, 11.879], [-11.052, 8.952, 11.865], [-14.236, 8.949, 11.899], [-7.913, 8.943, 11.866], [-4.75, 4.471, 11.879], [-4.763, 8.94, 11.846], [-1.571, 4.488, 11.886], [-20.576, 13.431, 11.875], [1.592, 4.493, 11.881], [-19.01, 13.429, 13.353], [-15.86, 13.418, 13.294], [-12.603, 8.918, 13.304], [-12.685, 13.432, 13.353], [-9.484, 8.949, 13.338], [-6.376, 4.472, 13.295], [-6.319, 8.925, 13.312], [-3.138, 4.478, 13.335], [0.001, 0.028, 13.347], [0.014, 4.527, 13.382], [-18.994, 15.66, 13.388], [-15.842, 15.64, 13.321], [-12.643, 11.209, 13.398], [-15.847, 11.161, 13.387], [-9.458, 11.195, 13.381], [-6.335, 6.693, 13.36], [-9.496, 6.712, 13.376], [-3.194, 6.703, 13.33], [0.015, 2.268, 13.332], [-3.146, 2.268, 13.372], [-1.462, 4.718, 15.646], [-20.565, 13.369, 15.667], [-9.474, 11.354, 15.439], [-6.45, 6.536, 15.424], [-14.532, 13.102, 15.645], [-3.386, 6.55, 15.349], [-20.413, 17.984, 15.719], [-12.259, 11.528, 15.405], [-9.331, 6.763, 15.439], [-17.463, 13.342, 15.716], [-2.959, 2.425, 15.416], [-19.016, 15.665, 15.445], [-10.965, 9.074, 15.698], [-4.874, 8.82, 15.662], [-16.15, 10.937, 15.413], [-4.923, 4.193, 15.809], [-22.024, 15.779, 15.589], [-13.946, 9.497, 15.794], [-7.84, 9.081, 15.829], [-15.926, 15.548, 15.569], [-3.535, 4.021, 18.008], [-20.146, 16.465, 17.997], [-12.101, 10.398, 17.962], [-6.238, 9.606, 18.003], [-17.691, 11.342, 17.894], [-6.393, 4.87, 17.944], [-0.734, 3.57, 18.0], [-14.944, 10.76, 17.987], [-9.228, 9.941, 17.973], [-17.338, 16.141, 17.974], [-2.294, 6.481, 17.908], [-21.885, 14.335, 17.992], [-13.548, 8.064, 17.971], [-7.845, 7.362, 17.912], [-15.986, 13.507, 18.068], [-4.934, 7.091, 17.911], [-2.549, 1.426, 17.984], [-13.234, 12.968, 18.028], [-10.722, 7.628, 17.968], [-18.963, 13.947, 17.989], [-3.45, 7.371, 20.295], [-23.07, 15.427, 20.295], [-14.842, 9.161, 20.295], [-9.146, 8.266, 20.295], [-17.374, 14.532, 20.295], [-3.766, 2.448, 20.296], [-20.222, 14.979, 20.296], [-11.994, 8.714, 20.296], [-6.298, 7.819, 20.296], [-14.525, 14.084, 20.296], [-5.032, 5.134, 20.296], [-21.487, 17.664, 20.296], [-13.26, 11.399, 20.296], [-7.564, 10.504, 20.296], [-18.956, 12.294, 20.296], [-2.184, 4.686, 20.296], [-18.639, 17.217, 20.296], [-10.412, 10.952, 20.296], [-7.88, 5.581, 20.296], [-16.108, 11.847, 20.296], [-0.707, 5.283, 22.61], [-20.327, 13.338, 22.61], [-8.935, 11.548, 22.61], [-6.403, 6.178, 22.61], [-14.631, 12.443, 22.61], [-3.555, 5.73, 22.61], [-20.011, 18.261, 22.61], [-11.783, 11.996, 22.61], [-9.251, 6.625, 22.61], [-17.479, 12.891, 22.61], [-2.289, 3.045, 22.61], [-18.745, 15.576, 22.61], [-10.517, 9.311, 22.61], [-4.821, 8.416, 22.61], [-16.213, 10.206, 22.61], [-5.137, 3.493, 22.61], [-21.593, 16.024, 22.61], [-13.365, 9.758, 22.61], [-7.669, 8.863, 22.61], [-15.897, 15.128, 22.61]]}, "structure_relaxed_by_DFT": {"cell_angstrom": [[3.165, 4.475, 0.0], [-22.152, 13.426, 0.0], [0.0, 0.0, 28.11]], "elements": ["Nb", "Nb", "Nb", "Nb", "Nb", "Nb", "Nb", "Nb", "Nb", "Nb", "C", "C", "C", "C", "C", "C", "C", "C", "C", "C", "Nb", "Nb", "Nb", "Nb", "Nb", "Nb", "Nb", "Nb", "Nb", "Nb", "C", "C", "C", "C", "C", "C", "C", "C", "C", "C", "Nb", "Nb", "Nb", "Nb", "Nb", "Nb", "Nb", "Nb", "Nb", "Nb", "C", "C", "C", "C", "C", "C", "C", "C", "C", "C", "Nb", "Nb", "Nb", "Nb", "Nb", "Nb", "Nb", "Nb", "Nb", "Nb", "C", "C", "C", "C", "C", "C", "C", "C", "C", "C", "Nb", "Nb", "Nb", "Nb", "Nb", "Nb", "Nb", "Nb", "Nb", "Nb", "C", "C", "C", "C", "C", "C", "C", "C", "C", "C", "Nb", "Nb", "Nb", "Nb", "Nb", "Nb", "Nb", "Nb", "Nb", "Nb", "C", "C", "C", "C", "C", "C", "C", "C", "C", "C", "Pt", "Pt", "Pt", "Pt", "Pt", "Pt", "Pt", "Pt", "Pt", "Pt", "Pt", "Pt", "Pt", "Pt", "Pt", "Sn", "Sn", "Sn", "Sn", "Sn", "Pt", "Pt", "Pt", "Pt", "Pt", "Pt", "Pt", "Pt", "Pt", "Pt", "Pt", "Pt", "Pt", "Pt", "Pt", "Sn", "Sn", "Sn", "Sn", "Sn", "Pt", "Pt", "Pt", "Pt", "Pt", "Pt", "Pt", "Pt", "Pt", "Pt", "Pt", "Pt", "Pt", "Pt", "Pt", "Sn", "Sn", "Sn", "Sn", "Sn", "Pt", "Pt", "Pt", "Pt", "Pt", "Pt", "Pt", "Pt", "Pt", "Pt", "Pt", "Pt", "Pt", "Pt", "Pt", "Sn", "Sn", "Sn", "Sn", "Sn"], "positions_angstrom": [[-17.405, 15.664, 5.678], [-17.405, 11.188, 5.678], [-11.076, 11.188, 5.678], [-14.24, 11.188, 5.678], [-11.076, 6.713, 5.678], [-4.747, 6.713, 5.678], [-7.911, 6.713, 5.678], [-1.582, 6.713, 5.678], [1.582, 2.238, 5.678], [-1.582, 2.238, 5.678], [-17.405, 13.426, 5.5], [-14.24, 13.426, 5.5], [-11.076, 8.951, 5.5], [-14.24, 8.951, 5.5], [-7.911, 8.951, 5.5], [-4.747, 4.476, 5.5], [-4.747, 8.951, 5.5], [-1.582, 4.476, 5.5], [-20.57, 13.426, 5.5], [1.582, 4.476, 5.5], [-18.987, 13.426, 6.98], [-15.823, 13.426, 6.98], [-12.658, 8.951, 6.98], [-12.658, 13.426, 6.98], [-9.494, 8.951, 6.98], [-6.329, 4.476, 6.98], [-6.329, 8.951, 6.98], [-3.165, 4.476, 6.98], [-0.0, 0.0, 6.98], [-0.0, 4.476, 6.98], [-18.987, 15.664, 7.043], [-15.822, 15.664, 7.043], [-12.658, 11.188, 7.043], [-15.822, 11.188, 7.043], [-9.493, 11.188, 7.043], [-6.329, 6.713, 7.043], [-9.493, 6.713, 7.043], [-3.164, 6.713, 7.043], [0.0, 2.238, 7.043], [-3.164, 2.238, 7.043], [-17.405, 15.664, 8.652], [-17.405, 11.188, 8.652], [-11.076, 11.188, 8.652], [-14.24, 11.188, 8.652], [-11.076, 6.713, 8.652], [-4.747, 6.713, 8.652], [-7.911, 6.713, 8.652], [-1.582, 6.713, 8.652], [1.582, 2.238, 8.652], [-1.582, 2.238, 8.652], [-17.405, 13.426, 8.652], [-14.24, 13.426, 8.652], [-11.076, 8.951, 8.652], [-14.24, 8.951, 8.652], [-7.911, 8.951, 8.652], [-4.747, 4.475, 8.652], [-4.747, 8.951, 8.652], [-1.582, 4.475, 8.652], [-20.569, 13.426, 8.652], [1.582, 4.475, 8.652], [-18.982, 13.444, 10.255], [-15.831, 13.405, 10.25], [-12.654, 8.947, 10.269], [-12.655, 13.426, 10.26], [-9.503, 8.95, 10.26], [-6.334, 4.475, 10.259], [-6.323, 8.943, 10.258], [-3.16, 4.468, 10.238], [0.003, -0.013, 10.256], [0.01, 4.494, 10.273], [-18.989, 15.667, 10.211], [-15.827, 15.659, 10.215], [-12.658, 11.186, 10.235], [-15.82, 11.181, 10.226], [-9.496, 11.187, 10.227], [-6.338, 6.708, 10.217], [-9.49, 6.709, 10.224], [-3.162, 6.71, 10.22], [0.008, 2.245, 10.218], [-3.16, 2.24, 10.217], [-17.42, 15.677, 11.813], [-17.425, 11.181, 11.812], [-11.067, 11.19, 11.831], [-14.251, 11.168, 11.871], [-11.059, 6.703, 11.838], [-4.751, 6.698, 11.812], [-7.92, 6.712, 11.829], [-1.579, 6.726, 11.835], [1.583, 2.246, 11.826], [-1.554, 2.261, 11.826], [-17.426, 13.422, 11.825], [-14.247, 13.412, 11.842], [-11.059, 8.948, 11.837], [-14.25, 8.945, 11.879], [-7.914, 8.942, 11.864], [-4.736, 4.477, 11.854], [-4.758, 8.943, 11.829], [-1.566, 4.492, 11.847], [-20.572, 13.436, 11.848], [1.601, 4.494, 11.854], [-18.995, 13.434, 13.322], [-15.862, 13.455, 13.277], [-12.61, 8.933, 13.295], [-12.704, 13.414, 13.335], [-9.517, 8.951, 13.324], [-6.368, 4.464, 13.289], [-6.293, 8.919, 13.312], [-3.117, 4.475, 13.297], [-0.002, 0.03, 13.335], [0.021, 4.521, 13.363], [-18.989, 15.662, 13.364], [-15.842, 15.636, 13.284], [-12.679, 11.197, 13.374], [-15.859, 11.16, 13.373], [-9.455, 11.188, 13.373], [-6.321, 6.695, 13.357], [-9.52, 6.708, 13.363], [-3.16, 6.716, 13.295], [0.021, 2.27, 13.298], [-3.132, 2.273, 13.341], [-1.483, 4.685, 15.683], [-20.554, 13.36, 15.669], [-9.542, 11.326, 15.39], [-6.48, 6.528, 15.371], [-14.564, 13.048, 15.648], [-3.306, 6.597, 15.289], [-20.359, 18.012, 15.713], [-12.293, 11.433, 15.35], [-9.282, 6.725, 15.379], [-17.426, 13.346, 15.67], [-2.947, 2.379, 15.344], [-19.014, 15.651, 15.377], [-10.965, 8.988, 15.716], [-4.863, 8.786, 15.674], [-16.198, 10.912, 15.369], [-4.823, 4.258, 15.77], [-21.97, 15.787, 15.55], [-14.037, 9.441, 15.769], [-7.862, 9.116, 15.795], [-15.903, 15.556, 15.52], [-3.457, 4.012, 17.973], [-20.128, 16.39, 17.93], [-12.125, 10.379, 17.898], [-6.243, 9.613, 17.964], [-17.695, 11.333, 17.862], [-6.38, 4.893, 17.874], [-0.681, 3.511, 17.958], [-14.964, 10.78, 17.951], [-9.269, 9.936, 17.932], [-17.325, 16.096, 17.913], [-2.308, 6.536, 17.845], [-21.885, 14.259, 17.984], [-13.53, 8.024, 17.918], [-7.83, 7.35, 17.829], [-15.993, 13.5, 18.03], [-4.922, 7.089, 17.89], [-2.555, 1.39, 17.94], [-13.22, 12.958, 17.992], [-10.702, 7.603, 17.983], [-18.944, 13.908, 17.962], [-3.464, 7.354, 20.25], [-23.084, 15.41, 20.25], [-14.856, 9.144, 20.25], [-9.16, 8.249, 20.25], [-17.388, 14.515, 20.25], [-3.78, 2.431, 20.25], [-20.236, 14.962, 20.25], [-12.008, 8.697, 20.25], [-6.312, 7.802, 20.25], [-14.54, 14.067, 20.25], [-5.046, 5.117, 20.25], [-21.502, 17.648, 20.25], [-13.274, 11.382, 20.25], [-7.578, 10.487, 20.25], [-18.97, 12.277, 20.25], [-2.198, 4.669, 20.25], [-18.654, 17.2, 20.25], [-10.426, 10.935, 20.25], [-7.894, 5.564, 20.25], [-16.122, 11.83, 20.25], [-0.721, 5.266, 22.564], [-20.342, 13.321, 22.564], [-8.949, 11.531, 22.564], [-6.418, 6.161, 22.564], [-14.645, 12.426, 22.564], [-3.57, 5.713, 22.565], [-20.025, 18.244, 22.565], [-11.797, 11.979, 22.565], [-9.266, 6.608, 22.565], [-17.493, 12.874, 22.565], [-2.304, 3.028, 22.565], [-18.759, 15.559, 22.565], [-10.532, 9.294, 22.565], [-4.835, 8.398, 22.565], [-16.228, 10.189, 22.565], [-5.152, 3.476, 22.565], [-21.607, 16.007, 22.565], [-13.38, 9.741, 22.565], [-7.683, 8.846, 22.565], [-15.911, 15.112, 22.565]]}, "work_of_adhesion_is_capped": "The calculated work to part is larger than the metal's own work of cohesion, so the work of adhesion is the latter. The work to part is the interface's, and a margin of under about 0.1 J/m² doesn't settle which would break first.", "notes_on_the_results": {"warnings": ["The first layer's atoms have moved sideways against one another by 0.6 Å in rms, so that layer has turned or rearranged under the rest of the film, and the results are for that structure. In PET-MAD this placing takes 3.29 J/m² to part, against a median of 3.29 for all 16.", "By PET-MAD's energies of known phases, these two would react, by 0.14 eV an atom. This is their contact before any new phase has grown."]}, "run_times": ["search of a film's placings with PET-MAD (200 atoms): 172 s on 16 vCPUs (AMD EPYC).", "r²SCAN+rVV10 relaxation of a slab, 5 runs (80 to 200 atoms): 185 to 1,865 s each on 16 vCPUs (Intel Xeon)."]}